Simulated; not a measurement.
{"property": "binding energies and charge levels of a defect pair", "host": "monoclinic ZrO₂", "formula": "ZrO2", "space_group": "P2_1/c", "defect": "N on a site of O next to N on a site of O", "symbol": "N_O–N_O", "method": "The defects' values and the gaps are calculated by DFT, and not measured. The main ones are the hybrid HSE06's, with PBE0's and r²SCAN's beside them where those were obtained. The program is the DFT code, a plane-wave PAW code, at 420 eV, with one mean-value k-point in each supercell. In every functional the cell is held at r²SCAN's lattice, and the host's sites and the distances between them are r²SCAN's. At each charge r²SCAN relaxed many starts in the small cell (sites, bonds made or broken, spins and random moves), and the best of those in the main cell. HSE06 then relaxed the best few at the charges that might be stable, with further starts where a carrier might settle on one atom. PBE0, whose gap is wider, relaxed HSE06's lowest states again. Charged cells have Kumagai and Oba's correction (Phys. Rev. B 89, 195205), by our own code, with the static permittivity. Band edges are the perfect crystal's in the same functional, a hybrid's from a coarse mesh plus r²SCAN's change to a fine one, and they aren't shifted to the measured gap. As a check of the size, r²SCAN's lowest structures were relaxed again in the large cell. There is no spin–orbit coupling, dispersion term or vibrational energy. Each run's spin is collinear and fixed. Open shells with no net spin were tried only on dangling bonds in a covalent crystal, or where some moments had turned over by themselves. Holes on separate anions were mostly tried only with parallel spins, so their net spin is undecided.", "known_error": "Against 60 measured levels of pairs, most of them in Si and none a deep one in an oxide, this method's HSE06 missed by 0.09 eV on average and by at most 0.42, so close levels or spins may be in the wrong order, and 14 of the 60 came out metastable or at or beyond a band's edge. Against 18 measured binding energies HSE06 missed by 0.21 eV on average and by at most 0.74, nearly always binding too strongly. Other functionals' values weren't checked against measurements. Levels in wide-gap oxides and nitrides are probably less sure, since they move with the share of exact exchange. The large cell moved about 95% of r²SCAN's levels and bindings by 0.09 eV or less, though it tends to move a layered host's further. Searching 61 defects again, with three times the random moves, found a lower state in HSE06 for 5 of them, by 0.2 to 0.5 eV, and at 7 of 183 stable charges.", "definitions": "The two parts are nearest neighbours of their kinds of site, and an interstitial lies beside its partner or on an atom beside it. A binding energy is the separate parts' energy less the pair's, so it's positive where they attract. At a fixed charge the parts share it in the cheapest way that their counted states allow, which may leave a hole (h⁺) or an electron (e⁻) to the crystal. At a given Fermi level each has its own stable charge, and electrons come and go at that level. A neutral defect is the lowest of its neutral state and its charged ones with their carriers given to the crystal, at the band's edge or self-trapped. Each charge has the lowest sites, shape and spin that were found for it, so a level may join states on unlike sites. Levels are thermodynamic. Stable charges, structures and unlabelled values are HSE06's. A level at or just beyond an edge is of a localised state, and may lie inside the real gap, above all where HSE06's is too narrow. Another functional's values are for the same charges, from its own valence band, and may lie outside its own gap. They're left out where no such state was obtained in it, or its lowest isn't counted. A state isn't counted if a carrier has over 30% of its weight spread on the far half of the atoms, so shallow, hydrogen-like levels are missing, and such a donor or acceptor shows as charged across the gap. Nor is one in which the host breaks down at an extreme charge, by joining its anions with more holes than the parts bring or by further atoms leaving their sites, though most that have a milder charge's shape do count, as do most pairs with v_O at +2. Such states weren't searched in full. A state's energy is its cell's less the perfect cell's, with its electrons exchanged at the valence band's top and no reservoir for its atoms. Its nearest atoms are in Å from its middle. An atom's moment is the spin in its share of the cell, which can be a neighbour's dangling bond's. A small v is a vacancy.", "notes_with_values_in_HSE06_unless_they_name_another_method": ["Some of these results are doubtful; see the notes after them."], "band_gap_eV": {"HSE06": 5.21, "PBE0": 5.97, "r2SCAN": 4.16}, "binding_energies": {"at_fixed_charge": [{"reaction": "N_O(+2) + N_O(+4) → N_O–N_O(+6)", "binding_eV": {"HSE06": 1.65, "PBE0": 1.64, "r2SCAN": 1.66, "r2SCAN_in_the_large_cell": 1.63}}, {"reaction": "N_O(+2) + N_O(+2) → N_O–N_O(+4)", "binding_eV": {"HSE06": 3.32, "PBE0": 3.32, "r2SCAN": 3.49, "r2SCAN_in_the_large_cell": 3.47}}, {"reaction": "N_O(+1) + N_O(+2) → N_O–N_O(+3)", "binding_eV": {"HSE06": 3.69, "PBE0": 3.71, "r2SCAN": 3.89, "r2SCAN_in_the_large_cell": 3.86}}, {"reaction": "N_O(+1) + N_O(+1) → N_O–N_O(+2)", "binding_eV": {"HSE06": 3.35, "PBE0": 3.37, "r2SCAN": 3.55, "r2SCAN_in_the_large_cell": 3.52}}, {"reaction": "N_O(-1) + N_O(+2) → N_O–N_O(+1)", "binding_eV": {"HSE06": 2.33, "PBE0": 2.34, "r2SCAN": 2.34, "r2SCAN_in_the_large_cell": 2.35}}, {"reaction": "N_O(-1) + N_O(-1) → N_O–N_O(-2)", "binding_eV": {"HSE06": -0.21, "PBE0": -0.21, "r2SCAN": -0.21, "r2SCAN_in_the_large_cell": -0.21}}], "by_fermi_level_in_HSE06": [{"fermi_level": "the host's own trapped hole's", "reaction": "N_O(+5) + N_O(+5) + 4 e⁻ → N_O–N_O(+6)", "binding_eV": {"HSE06": -2.32}}, {"fermi_level": "mid-gap", "reaction": "N_O(-1) + N_O(-1) → N_O–N_O(+1) + 3 e⁻", "binding_eV": {"HSE06": -0.04}}, {"fermi_level": "the conduction band's bottom", "reaction": "N_O(-1) + N_O(-1) → N_O–N_O(-2)", "binding_eV": {"HSE06": -0.21}}], "between_neutral_defects_in_HSE06": {"binding_eV": {"HSE06": 1.82}, "with_their_carriers_in_the_crystal": []}, "further_apart_in_r2SCAN": {"charge": -2, "about": "Some pairings beyond nearest neighbours, on the nearest pair's kinds of site, each relaxed once at its spin, with no search. A negative energy means that it's bound more strongly.", "pairings": [{"sites_apart_Å": 3.66, "energy_above_the_nearest_pair_eV": {"r2SCAN": -0.02}}, {"sites_apart_Å": 3.88, "energy_above_the_nearest_pair_eV": {"r2SCAN": -0.05}}, {"sites_apart_Å": 3.88, "energy_above_the_nearest_pair_eV": {"r2SCAN": -0.04}}]}}, "stable_charges_in_HSE06": [6, 4, 3, 2, 1, -2], "charge_transition_levels": [{"transition": "(+6/+4)", "above_valence_band_eV": {"HSE06": 0.65, "PBE0": 1.02, "r2SCAN": -0.24, "r2SCAN_in_the_large_cell": -0.26}, "below_conduction_band_in_HSE06_eV": 4.56}, {"transition": "(+4/+3)", "above_valence_band_eV": {"HSE06": 1.56, "PBE0": 1.94, "r2SCAN": 0.84, "r2SCAN_in_the_large_cell": 0.84}, "below_conduction_band_in_HSE06_eV": 3.65}, {"transition": "(+3/+2)", "above_valence_band_eV": {"HSE06": 2.28, "PBE0": 2.66, "r2SCAN": 1.59, "r2SCAN_in_the_large_cell": 1.57}, "below_conduction_band_in_HSE06_eV": 2.93}, {"transition": "(+2/+1)", "above_valence_band_eV": {"HSE06": 2.58, "PBE0": 2.97, "r2SCAN": 1.89, "r2SCAN_in_the_large_cell": 1.88}, "below_conduction_band_in_HSE06_eV": 2.62}, {"transition": "(+1/-2)", "above_valence_band_eV": {"HSE06": 2.66, "PBE0": 3.05, "r2SCAN": 1.91, "r2SCAN_in_the_large_cell": 1.91}, "below_conduction_band_in_HSE06_eV": 2.55}], "levels_of_metastable_charges_between": [{"transition": "(+6/+5)", "above_valence_band_eV": {"HSE06": 1.67}, "below_conduction_band_in_HSE06_eV": 3.54}, {"transition": "(+1/0)", "above_valence_band_eV": {"HSE06": 2.92, "r2SCAN": 2.17}, "below_conduction_band_in_HSE06_eV": 2.29}, {"transition": "(0/-1)", "above_valence_band_eV": {"HSE06": 3.25, "r2SCAN": 2.34}, "below_conduction_band_in_HSE06_eV": 1.96}, {"transition": "(-1/-2)", "above_valence_band_eV": {"HSE06": 1.82, "r2SCAN": 1.21}, "below_conduction_band_in_HSE06_eV": 3.39}], "parts_alone": {"N_O": {"stable_charges_in_HSE06": [5, 4, 2, -1], "charge_transition_levels": [{"transition": "(+5/+4)", "above_valence_band_eV": {"HSE06": 0.85, "PBE0": 1.22, "r2SCAN": 0.12, "r2SCAN_in_the_large_cell": 0.12}, "below_conduction_band_in_HSE06_eV": 4.36}, {"transition": "(+4/+2)", "above_valence_band_eV": {"HSE06": 1.48, "PBE0": 1.86, "r2SCAN": 0.67, "r2SCAN_in_the_large_cell": 0.66}, "below_conduction_band_in_HSE06_eV": 3.73}, {"transition": "(+2/-1)", "above_valence_band_eV": {"HSE06": 1.81, "PBE0": 2.2, "r2SCAN": 1.06, "r2SCAN_in_the_large_cell": 1.06}, "below_conduction_band_in_HSE06_eV": 3.4}], "levels_of_metastable_charges_between": [{"transition": "(+4/+3)", "above_valence_band_eV": {"HSE06": 1.65, "PBE0": 2.02, "r2SCAN": 0.79, "r2SCAN_in_the_large_cell": 0.78}, "below_conduction_band_in_HSE06_eV": 3.56}, {"transition": "(+3/+2)", "above_valence_band_eV": {"HSE06": 1.32, "PBE0": 1.7, "r2SCAN": 0.56, "r2SCAN_in_the_large_cell": 0.54}, "below_conduction_band_in_HSE06_eV": 3.89}, {"transition": "(+2/+1)", "above_valence_band_eV": {"HSE06": 1.93, "PBE0": 2.33, "r2SCAN": 1.24, "r2SCAN_in_the_large_cell": 1.23}, "below_conduction_band_in_HSE06_eV": 3.27}, {"transition": "(+1/0)", "above_valence_band_eV": {"HSE06": 1.98, "PBE0": 2.35, "r2SCAN": 1.06, "r2SCAN_in_the_large_cell": 1.08}, "below_conduction_band_in_HSE06_eV": 3.22}, {"transition": "(0/-1)", "above_valence_band_eV": {"HSE06": 1.52, "PBE0": 1.91, "r2SCAN": 0.86, "r2SCAN_in_the_large_cell": 0.87}, "below_conduction_band_in_HSE06_eV": 3.69}]}}, "states": [{"method": "HSE06", "charge": 6, "stable_for_fermi_levels_eV": [0.0, 0.65], "net_spin_μB": 0, "structure": "One N lies between the sites, with 1 N at 1.25 Å, 1 O at 1.31 Å and 4 Zr at 2.54 to 2.93 Å. One N lies between the sites, with 1 N at 1.25 Å, 1 O at 1.34 Å and 3 Zr at 2.51 to 2.88 Å. A 3-fold site of O is empty, 1.36 Å from the N and 2.36 Å from the N. A 3-fold site of O is empty, 2.31 Å from the N and 1.41 Å from the N. The two empty sites are 2.85 Å apart. Those two atoms are 1.25 Å apart. Of the host's other atoms, these have drawn apart: Zr–O from 2.16 to 2.83 Å.", "energy_eV": {"HSE06": 360.372}, "of_which_Kumagai_Oba_correction_eV": 2.836, "nearest_atoms": ["N -0.02 -0.41 0.71", "N -0.16 0.78 0.34", "O -0.09 -0.61 2.00", "O -0.43 1.62 1.34", "O -2.20 1.57 -1.86", "Zr -1.55 -2.67 -0.36", "Zr -0.98 0.36 -3.04", "Zr -1.50 2.88 -0.30", "O 0.69 -0.65 -2.24", "Zr 1.25 -2.41 1.94", "Zr 1.94 0.08 -0.84", "O 2.55 -1.10 0.82", "O -0.55 -3.16 1.47", "O 2.30 1.53 0.65", "O -2.55 -1.04 0.93", "O -0.13 -3.93 -1.07", "O 0.28 1.86 -3.59", "O 0.35 3.62 -0.04", "Zr -2.12 0.44 2.42", "O -2.91 1.56 0.75", "O -2.02 -1.12 -1.69", "O 2.22 -3.73 0.68"], "next_state_found": {"method": "HSE06", "higher_by_eV": {"HSE06": 0.32}, "net_spin_μB": 0, "structure": "One N lies between the sites, with 1 N at 1.24 Å, 1 O at 1.32 Å and 3 Zr at 2.58 to 2.74 Å. One N lies between the sites, with 1 N at 1.24 Å, 1 O at 1.32 Å and 3 Zr at 2.58 to 2.73 Å. A 3-fold site of O is empty, 2.51 Å from the N and 1.52 Å from the N. A 3-fold site of O is empty, 1.52 Å from the N and 2.51 Å from the N. The two empty sites are 3.97 Å apart. Those two atoms are 1.24 Å apart."}}, {"method": "HSE06", "charge": 5, "stable_for_fermi_levels_eV": null, "net_spin_μB": 1, "structure": "One N lies between the sites, with 1 N at 1.35 Å, 1 O at 1.37 Å and 4 Zr at 2.42 to 2.81 Å. One N lies between the sites, with 1 N at 1.35 Å, 1 O at 1.39 Å and 3 Zr at 2.41 to 2.84 Å. A 3-fold site of O is empty, 1.25 Å from the N and 2.38 Å from the N. A 3-fold site of O is empty, 2.26 Å from the N and 1.26 Å from the N. The two empty sites are 2.85 Å apart. Those two atoms are 1.35 Å apart. Of the host's other atoms, these have drawn apart: Zr–O from 2.16 to 2.89 Å. Its largest moments, in μB, are 0.40 on N and 0.34 on N.", "energy_eV": {"HSE06": 362.037}, "of_which_Kumagai_Oba_correction_eV": 1.947}, {"method": "HSE06", "charge": 4, "stable_for_fermi_levels_eV": [0.65, 1.56], "net_spin_μB": 0, "structure": "One N lies between the sites, with 1 N at 1.10 Å, 7 O at 2.44 to 3.00 Å and 4 Zr at 2.58 to 2.96 Å. One N lies between the sites, with 1 N at 1.10 Å, 7 O at 2.36 to 2.97 Å and 4 Zr at 2.48 to 3.00 Å. A 3-fold site of O is empty, 1.14 Å from the N and 2.12 Å from the N. A 3-fold site of O is empty, 2.00 Å from the N and 1.04 Å from the N. The two empty sites are 2.85 Å apart. Those two atoms are 1.10 Å apart.", "energy_eV": {"HSE06": 361.663}, "of_which_Kumagai_Oba_correction_eV": 1.329, "nearest_atoms": ["N -0.16 -0.44 0.38", "N -0.18 0.62 0.11", "O -2.09 1.65 -1.58", "O 2.54 -1.00 1.07", "Zr -1.39 2.91 0.10", "Zr -1.49 -2.61 -0.07", "Zr 1.23 -2.15 2.31", "Zr -0.88 0.48 -2.81", "O -0.55 2.10 1.92", "O 0.87 -0.53 -2.06", "O -2.40 -0.96 1.19", "O -0.49 -3.09 1.74", "Zr 2.14 0.18 -0.63", "O 0.01 -0.58 2.87", "O -1.93 -1.05 -1.45", "O 0.47 3.68 0.18", "O -0.07 -3.86 -0.79", "O 0.38 1.97 -3.33", "O 2.37 1.60 0.89", "Zr -1.75 0.56 2.67", "O -2.85 1.60 0.99", "O 2.28 -3.63 0.99"], "next_state_found": {"method": "HSE06", "higher_by_eV": {"HSE06": 0.15}, "net_spin_μB": 0, "structure": "One N lies between the sites, with 1 N at 1.10 Å, 6 O at 2.42 to 2.98 Å and 4 Zr at 2.42 to 3.03 Å. One N lies 0.90 Å from a 3-fold site of O, with 1 N at 1.10 Å, 7 O at 2.33 to 2.94 Å and 3 Zr at 2.35 to 2.98 Å. A 3-fold site of O is empty, 1.20 Å from the N and 2.21 Å from the N. Those two atoms are 1.10 Å apart."}}, {"method": "HSE06", "charge": 3, "stable_for_fermi_levels_eV": [1.56, 2.28], "net_spin_μB": 1, "structure": "One N lies 0.98 Å from a 3-fold site of O, with 1 N at 1.16 Å, 4 Zr at 2.36 to 3.02 Å and 7 O at 2.48 to 2.99 Å. One N lies 0.99 Å from a 3-fold site of O, with 1 N at 1.16 Å, 3 Zr at 2.30 to 2.90 Å and 5 O at 2.60 to 2.83 Å. Those two atoms are 1.16 Å apart. Its largest moments, in μB, are 0.40 on N and 0.37 on N.", "energy_eV": {"HSE06": 363.222}, "of_which_Kumagai_Oba_correction_eV": 0.739, "nearest_atoms": ["N -0.11 0.56 -0.12", "N 0.11 -0.56 0.12", "Zr 2.15 0.14 -0.67", "O -0.42 2.08 1.81", "Zr -1.32 -2.59 -0.17", "Zr -1.23 2.81 -0.04", "O 1.02 -0.55 -2.32", "O -2.30 -0.98 1.08", "O 0.16 -0.60 2.75", "O -1.83 -1.08 -1.59", "O -2.02 1.63 -1.74", "O 2.76 -1.01 1.00", "Zr -0.74 0.44 -2.91", "Zr 1.39 -2.16 2.18", "O 2.51 1.58 0.81", "O -2.74 1.58 0.86", "O -0.34 -3.11 1.64"], "next_state_found": {"method": "HSE06", "higher_by_eV": {"HSE06": 0.19}, "net_spin_μB": 1, "structure": "One N lies 0.90 Å from a 3-fold site of O, with 1 N at 1.17 Å, 4 Zr at 2.41 to 3.04 Å and 7 O at 2.53 to 3.08 Å. One N lies between the sites, with 1 N at 1.17 Å, 2 Zr at 2.34 to 2.40 Å and 5 O at 2.50 to 2.91 Å. A 3-fold site of O is empty, 2.14 Å from the N and 1.04 Å from the N. Those two atoms are 1.17 Å apart. Its largest moments, in μB, are 0.42 on N and 0.40 on N."}}, {"method": "HSE06", "charge": 2, "stable_for_fermi_levels_eV": [2.28, 2.58], "net_spin_μB": 2, "structure": "One N lies 0.78 Å from a 3-fold site of O, with 1 N at 1.25 Å, 3 Zr at 2.29 to 2.38 Å and 4 O at 2.62 to 2.69 Å. One N lies 0.97 Å from a 3-fold site of O, with 1 N at 1.25 Å, 2 Zr at 2.23 to 2.28 Å and 5 O at 2.66 to 2.88 Å. Those two atoms are 1.25 Å apart. Its largest moments, in μB, are 0.83 on N, 0.73 on N and 0.10 on Zr.", "energy_eV": {"HSE06": 365.499}, "of_which_Kumagai_Oba_correction_eV": 0.328, "nearest_atoms": ["N 0.05 -0.19 -0.60", "N -0.05 0.19 0.60", "Zr 1.28 -1.58 0.88", "Zr -1.93 1.32 1.21", "Zr 1.64 0.90 -1.83", "Zr -1.45 -1.84 -1.34", "O -0.54 -2.47 0.53", "O 2.64 -0.29 -0.18", "O -2.57 -0.23 -0.12", "O -0.64 2.79 0.55", "O -0.10 2.01 -2.14", "O 2.08 -0.34 2.47", "O 0.71 0.00 -3.49", "O -2.05 -0.33 -2.73"], "next_state_found": {"method": "HSE06", "higher_by_eV": {"HSE06": 0.02}, "net_spin_μB": 0, "structure": "One N lies 0.91 Å from a 3-fold site of O, with 1 N at 1.23 Å, 3 Zr at 2.15 to 2.90 Å and 4 O at 2.60 to 2.73 Å. One N lies 0.94 Å from a 3-fold site of O, with 1 N at 1.23 Å, 3 Zr at 2.22 to 2.78 Å and 4 O at 2.54 to 2.76 Å. Those two atoms are 1.23 Å apart."}}, {"method": "HSE06", "charge": 1, "stable_for_fermi_levels_eV": [2.58, 2.66], "net_spin_μB": 1, "structure": "One N lies 0.90 Å from a 3-fold site of O, with 1 N at 1.34 Å, 2 Zr at 2.11 to 2.22 Å and 2 O at 2.66 to 2.71 Å. One N lies 0.69 Å from a 3-fold site of O, with 1 N at 1.34 Å, 3 Zr at 2.21 to 2.23 Å and 4 O at 2.58 to 2.81 Å. Those two atoms are 1.34 Å apart. Its largest moments, in μB, are 0.58 on N and 0.25 on N.", "energy_eV": {"HSE06": 368.082}, "of_which_Kumagai_Oba_correction_eV": 0.086, "nearest_atoms": ["N -0.08 0.22 0.63", "N 0.08 -0.22 -0.63", "Zr 1.25 -1.41 0.82", "Zr -1.89 1.39 1.14", "Zr -1.39 -1.72 -1.35", "Zr 1.57 0.94 -1.81", "O -0.56 -2.45 0.51", "O -2.59 -0.15 -0.17", "O 2.72 -0.17 -0.19", "O -0.64 2.90 0.50", "O -0.11 2.11 -2.18", "O 2.12 -0.24 2.46", "O 0.69 0.08 -3.53"], "next_state_found": {"method": "HSE06", "higher_by_eV": {"HSE06": 0.2}, "net_spin_μB": 1, "structure": "One N lies 0.92 Å from a 3-fold site of O, with 1 N at 1.34 Å, 3 Zr at 2.11 to 2.89 Å and 3 O at 2.62 to 2.69 Å. One N lies 0.74 Å from a 3-fold site of O, with 1 N at 1.34 Å, 3 Zr at 2.16 to 2.37 Å and 4 O at 2.62 to 2.75 Å. Those two atoms are 1.34 Å apart. Its largest moments, in μB, are 0.50 on N and 0.32 on N."}}, {"method": "HSE06", "charge": 0, "stable_for_fermi_levels_eV": null, "net_spin_μB": 0, "structure": "One N lies on a 4-fold site of O, with 1 N at 1.49 Å, 4 Zr at 2.15 to 2.25 Å and 2 O at 2.67 to 2.75 Å. One N lies between the sites, with 1 N at 1.49 Å, 3 Zr at 2.06 to 2.37 Å and 2 O at 2.51 to 2.66 Å. A 3-fold site of O is empty, 2.32 Å from the N and 1.06 Å from the N. Those two atoms are 1.49 Å apart.", "energy_eV": {"HSE06": 370.999}, "of_which_Kumagai_Oba_correction_eV": 0}, {"method": "HSE06", "charge": -1, "stable_for_fermi_levels_eV": null, "net_spin_μB": 1, "structure": "One N lies on a 4-fold site of O, with 4 Zr at 2.12 to 2.27 Å, 1 N at 2.48 Å and 3 O at 2.62 to 2.73 Å. One N lies on a 4-fold site of O, with 4 Zr at 2.12 to 2.27 Å, 1 N at 2.48 Å and 3 O at 2.62 to 2.73 Å. Those two atoms are 2.48 Å apart. Its largest moments, in μB, are 0.43 on N and 0.42 on N.", "energy_eV": {"HSE06": 374.247}, "of_which_Kumagai_Oba_correction_eV": 0.077}, {"method": "HSE06", "charge": -2, "stable_for_fermi_levels_eV": [2.66, 5.21], "net_spin_μB": 0, "structure": "One N lies on a 4-fold site of O, with 4 Zr at 2.10 to 2.20 Å and 3 O at 2.60 to 2.69 Å. One N lies on a 4-fold site of O, with 4 Zr at 2.09 to 2.20 Å and 3 O at 2.60 to 2.69 Å. Those two atoms are 2.80 Å apart.", "energy_eV": {"HSE06": 376.065}, "of_which_Kumagai_Oba_correction_eV": 0.301, "nearest_atoms": ["N 0.23 1.38 0.09", "N -0.23 -1.38 -0.09", "Zr -0.88 -2.80 -1.48", "Zr 0.88 2.80 1.48", "Zr -1.26 0.21 1.05", "Zr 1.26 -0.20 -1.05", "Zr -0.87 2.37 -1.49", "Zr 0.87 -2.37 1.49", "O -2.17 0.93 -0.80", "O 2.17 -0.93 0.80", "O 0.25 -3.96 0.14", "O -0.25 3.96 -0.14", "O -0.66 -1.27 2.57", "O 0.66 1.27 -2.57", "O -0.20 1.27 2.78", "O 0.20 -1.27 -2.78", "O -2.64 -1.72 -1.84", "O 2.64 1.72 1.84"]}], "search": {"charges_tried": [-4, -3, -2, -1, 0, 1, 2, 3, 4, 5, 6, 7, 8], "r2SCAN_relaxations_in_the_small_cell": 909, "r2SCAN_relaxations_in_the_main_cell": 86, "HSE06_relaxations": 39}, "host_crystal": {"lattice": "relaxed in r²SCAN", "primitive_cell_Å": ["5.1540 0.0000 -0.0098", "0.0000 5.2256 0.0000", "-0.8618 0.0000 5.2606"], "atoms_Å": ["Zr 0.9036 0.2201 1.5249", "Zr 3.3885 5.0055 3.7259", "Zr 3.8195 2.8328 1.0956", "Zr 0.4727 2.3927 4.1552", "O -0.1904 3.8812 2.7459", "O 4.4826 1.3444 2.5049", "O 4.0516 1.2684 5.1352", "O 0.2405 3.9572 0.1156", "O 1.6574 0.8734 3.4432", "O 2.6348 4.3522 1.8076", "O 2.2039 3.4861 4.4379", "O 2.0883 1.7394 0.8129"], "static_permittivity_in_r2SCAN_xx_yy_zz": [22.5, 21.0, 16.8], "supercells": {"small": {"atoms": 72, "nearest_image_Å": 9.6}, "main": {"atoms": 144, "nearest_image_Å": 12.5, "matrix": [[-1, -2, -1], [1, -2, 1], [-2, 1, 1]], "k_point": [0.23, -0.23, 0.208]}, "large": {"atoms": 288, "nearest_image_Å": 16}}}, "notes_on_the_results": {"notes_with_values_in_HSE06_unless_they_name_another_method": ["N_O–N_O(+6) has a charge correction of 2.8 eV, so its energy is less sure.", "N_O–N_O(+6) fits a point charge poorly, so its correction may be off by 0.2 eV, by a rough estimate.", "N_O–N_O(+2) has another spin within 0.1 eV, so its spin is undecided.", "In HSE06 the host traps a hole by itself, 0.17 eV from the band's edge, so a further one that a defect holds no more than 0.05 eV deeper isn't counted."]}, "run_times": ["search of many r²SCAN relaxations, four at a time, in the small cell, 14 runs (72 atoms): 532 to 3,052 s each on 16 vCPUs (AMD EPYC).", "r²SCAN relaxation, in the main cell, 91 runs: 39 to 273 s each on 8 vCPUs (AMD EPYC, Intel Xeon).", "HSE06 band edges, in the primitive cell (12 atoms): 15 s on 32 vCPUs (AMD EPYC).", "r²SCAN band edges, in the primitive cell, 2 runs (12 atoms): 4 to 33 s each on 32 vCPUs (AMD EPYC).", "HSE06 relaxation, in the main cell, 40 runs: 6 to 21 s each on one H100.", "r²SCAN relaxation, in the large cell, 8 runs: 4 to 9 s each on one H100.", "PBE0 relaxation, in the main cell, 8 runs: 5 to 11 s each on one H100.", "PBE0 band edges, in the primitive cell (12 atoms): 13 s on 32 vCPUs (AMD EPYC)."]}